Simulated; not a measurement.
{"formula": "CsInUBr6", "space_group": "P-31c", "property": "Bader charges", "method": {"name": "r²SCAN+U (U = 1 eV on uranium), with Bader's analysis of the density", "program": "our DFT code", "known_error": "In our tests on over 100 crystals, our DFT code's and VASP's mean charges of an element differed by 0.01 e in the median, and by about 0.3 e at most, in perchlorates, where our DFT code's match a calculation with all the electrons."}, "notes": ["A Bader charge is not an oxidation state: in a salt it's usually smaller, and in an alloy it also counts how the atoms share the space.", "Our own script averages the atoms' charges, and gives any maximum of the density on a bond between two like atoms of a non-metal or metalloid to those atoms.", "The values leave out spin–orbit coupling.", "The remaining notes are on the crystal's structure and ground state.", "The ground state's moments on uranium are the spins alone, without the orbital moments that spin–orbit coupling brings. The real moments on uranium, and their order, may be quite different, or they may vanish.", "In our tests on UO₂, CeO₂ and CeF₃, the gap in r²SCAN+U was about 1 to 3 eV too narrow (against the measured gaps in Chen and Kaltsoyannis, J. Phys. Chem. C 126, 11426, 2022; Lukens et al., Chemical Science, 2023; and Itoh et al., Journal of Luminescence, 2009).", "With spin–orbit coupling a gap in r²SCAN+U is usually too narrow, so it needn't be nearer the real one than the gap without.", "r²SCAN+U can choose the wrong magnetic order, or give one to a crystal that really has none."], "caution": "The crystal's structure or ground state is in some doubt; see the notes after the results.", "structure": {"cell": {"a": 8.125, "c": 14.422}, "sites": [["Cs", "2b", 0, 0, 0], ["In", "2c", "1/3", "2/3", 0.25], ["U", "2d", "2/3", "1/3", 0.25], ["Br", "12i", 0.0434, 0.397, 0.6373]], "relaxed_in": "r²SCAN+U (U = 1 eV on uranium)", "starting_structure": "a calculated one from the Alexandria database"}, "values": {"mean_charges_e": {"Cs": 0.89, "In": 0.78, "U": 2.26, "Br": -0.65}, "mean_basin_volumes_Å3": {"Cs": 41.4, "In": 32.6, "U": 20.4, "Br": 43.3}}, "ground_state": {"method": "r²SCAN+U", "program": "our DFT code", "energy_above_hull_meV_per_atom": 67, "magnetic_order": "ferromagnetic", "kind_of_order_is_decided_in_this_method": false}, "notes_on_the_results": {"notes": ["The basins leave out 14% of the cell, where the density is under 0.001 electrons per bohr³.", "The remaining notes are on the crystal's structure and ground state.", "The magnetic order is undecided, since the lowest states are too close to rank with confidence. The spins lie 8.1 Å or more apart and hardly couple, so they would be paramagnetic at all but the lowest temperatures."]}, "run_times": {"this_property": ["Our DFT code, r²SCAN+U single point with Bader charges (18 atoms, 75 k-points, spin-polarised): 46 s on 16 vCPUs (Intel Xeon)."]}}